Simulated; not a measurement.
{"formula": "TaCoNiZn", "space_group": "F-43m", "property": "magnetic ground state among collinear orders", "method": {"name": "r²SCAN", "program": "dft", "known_error": "On metals of V to Ni other than oxides and halides in our tests, it told rightly whether a magnet has a net moment or is an antiferromagnet in 82 of 96, made strong magnets' net moments 14% too large on average, and gave moments to 13 of 22 that have no magnetic order. Its competing phases and elements may have used any of our builds. Put on one zero, their energies agreed within 0.13 meV per atom in nine of ten, but about one magnetic run in fifty ended in another state."}, "notes": ["The moments are spins alone, and a site's is that within a sphere whose radius is about 0.4 of its atom's shortest bond.", "The values with spin–orbit coupling rest on a further run, with no atom moved and the spins started along c. All the others leave it out.", "The polarisation is averaged over about 0.1 eV.", "Moments that are too large can reverse the polarisation's sign, as they do in iron.", "r²SCAN puts the magnetic metals Cr, Fe and Co too low in energy beside many of their compounds, so one that has been made can seem unstable, most of all where that element is among its competing phases.", "In our tests r²SCAN made most magnetic metals' net moments too large, a few by over half. A weak moment can be several times too large, and even a large one may not be real."], "caution": "Some of these results are doubtful; see the notes after them.", "values": {"magnetic_order": "ferromagnetic", "kind_of_order_is_decided_in_this_method": true, "net_moment_μB_per_formula_unit": 1.99, "magnetisation_T": 0.45, "site_moments_μB": {"Co": 1.43, "Ni": 0.58}, "spin_polarisation_at_fermi_level_percent": 65, "with_spin_orbit": {"sizes_of_spin_moments_μB": {"Co": 1.42, "Ni": 0.58}, "net_spin_moment_μB_per_formula_unit": 1.97}, "without_it_on_the_same_k_points": {"sizes_of_spin_moments_μB": {"Co": 1.43, "Ni": 0.58}, "net_spin_moment_μB_per_formula_unit": 1.98}, "list_of_orders": [{"order": "parallel spins", "energy_meV_per_magnetic_atom": 0}, {"order": "spins opposed in 2/3 of the Co–Co pairs at 4.18 Å (0.1 μB on Ni)", "energy_meV_per_magnetic_atom": 14.7}, {"order": "spins opposed in half of the Co–Ni pairs at 2.96 Å and half of the Co–Co pairs at 4.18 Å (0.2 μB on Ni)", "energy_meV_per_magnetic_atom": 23}]}, "structure": {"cell": {"a": 5.916}, "sites": [["Ta", "4a", 0, 0, 0], ["Co", "4c", 0.25, 0.25, 0.25], ["Ni", "4d", 0.75, 0.75, 0.75], ["Zn", "4b", 0.5, 0.5, 0.5]], "relaxed_in": "r²SCAN", "starting_structure": "a calculated one from the Alexandria database"}, "ground_state": {"method": "r²SCAN", "program": "dft", "energy_above_hull_meV_per_atom": 11}, "notes_on_the_results": {"notes": ["By their coarse meshes of k-points, the list's energies can be several meV off.", "The crystal's relaxation moved far from the starting structure.", "The crystal's relaxation began in space group I-4m2 with 4 atoms in the primitive cell, and ended within 0.03 Å of the higher symmetry of space group F-43m.", "This is the lowest state found from 12 collinear starts. The list's distances and energies, per Co or Ni atom, are from rougher runs with fewer k-points, on the structure relaxed from parallel spins. With the two compared states relaxed and with the full k-points, the best other state lies 13.6 meV per Co or Ni atom higher. The list leaves out the state without moments, which lies at +165.", "The minority spin has a gap of 0.29 eV, with the Fermi level within 0.05 eV of its upper edge."]}}